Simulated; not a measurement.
{"material": "amorphous Y₀.₇Ba₀.₃O₁.₃₅ on GaN", "family": "amorphous insulators on GaN and silicon carbide", "design": {"channel": "GaN", "host": "Y", "guest": "Ba", "share": 0.3, "nitrogen": 0}, "what": "one periodic stack of amorphous Y₀.₇Ba₀.₃O₁.₃₅ and GaN(0001), with two interfaces", "formula": "Ba13Ga120Y30H18N120O67", "method": "Quenched from the melt with the learned potential PET-MAD, and partly relaxed in r²SCAN with the channel's inner planes held. The barriers use this stack's line-up, HSE06 edges for the channel, and dielectric-dependent PBE0 edges for the vibrating glass. The channel is two mirrored halves, whose backs are capped with hydrogen and face each other across a gap.", "check_against_measurements": {"summary": "Barriers for holes were compared with 18 photoemission values from three groups, mostly of simple oxides on GaN. A change of insulator within one group's values was 0.63 eV off, against 1.03 eV for predicting no change, but among the metal oxides alone it was hardly better than predicting no change. Barriers for electrons failed the same check (1.6 eV off, no better than no change), and oxynitrides, the interface's own dipole and the other properties are unchecked.", "properties": {"barrier for holes": {"bar": "missed, with an error in a change of 0.63 eV, where 0.5 was allowed and predicting no change gives 1.03", "least_change_taken_as_resolved": "0.65 eV"}}, "failed": {"barrier for electrons": "an error in a change of 1.63 eV, against a bar of 0.50 and 1.60 for predicting no change"}}, "known_limit": "Against 12 measured cases on GaN and SiC, ten of this method's conduction edges were within about 0.8 eV, as often high as low. MgO's was about 3 eV too low, and that of an oxide of Al and Ti 1.5 eV too high. So a change in the barrier for electrons between insulators was no better than predicting none.", "caveats": ["By our own rule, a cell is partly crystallised if its cations' strongest Bragg peak is over half a perfect crystal's. Glassy ones have 0.15 to 0.4 of it, and some lie between.", "The hybrid's gaps of these glasses can miss those of real films by about 2 eV either way. Silica's is 9.9 eV against a measured 8.9 (Afanas'ev and Stesmans, 2000), and MgO's barriers on GaN are 2.3 eV for holes and 0.1 for electrons, against a measured 1.2 and 2.8 (Supardan and colleagues, 2019)."], "quench_ps": 13.8, "partly_crystallised": false, "strongest_bragg_peak_of_the_cations": 0.484, "barriers_ev": {"electrons": 1.475, "holes": 0.526}, "r2scan_gap_at_one_k_point_ev": 1.895, "largest_force_left_ev_angstrom": 0.387, "structure_from_learned_potential": {"lattice_angstrom": [[9.567, 5.524, 0.0], [-9.567, 5.524, 0.0], [0.0, 0.0, 49.177]], "sites_fractional": [["Ga", 0.0006, 0.4964, 0.5739], ["Ga", 0.1746, 0.83, 0.5713], ["Ga", 0.9853, 0.9835, 0.5679], ["Ga", 0.156, 0.3232, 0.5711], ["Ga", 0.3411, 0.6624, 0.5717], ["Ga", 0.3265, 0.1619, 0.5717], ["Ga", 0.4948, 0.4913, 0.5609], ["Ga", 0.6837, 0.8331, 0.566], ["Ga", 0.5028, 0.0024, 0.5722], ["Ga", 0.6688, 0.3366, 0.5746], ["Ga", 0.8371, 0.6811, 0.5696], ["Ga", 0.831, 0.1635, 0.5725], ["N", 0.1718, 0.6609, 0.5587], ["N", 0.3356, 0.9996, 0.5579], ["N", 0.1574, 0.156, 0.5581], ["N", 0.3276, 0.491, 0.5568], ["N", 0.5098, 0.8339, 0.5591], ["N", 0.4993, 0.3266, 0.5575], ["N", 0.6621, 0.658, 0.5553], ["N", 0.8349, 0.0041, 0.5547], ["N", 0.668, 0.1712, 0.5589], ["N", 0.8347, 0.5069, 0.5605], ["N", 0.0104, 0.8317, 0.5561], ["N", 0.9945, 0.3311, 0.5578], ["Ga", 0.1662, 0.6652, 0.5187], ["Ga", 0.3334, 0.9995, 0.5183], ["Ga", 0.166, 0.1657, 0.5181], ["Ga", 0.3297, 0.4992, 0.5167], ["Ga", 0.5003, 0.8341, 0.5183], ["Ga", 0.5005, 0.3289, 0.5171], ["Ga", 0.6679, 0.6669, 0.5154], ["Ga", 0.8345, 0.0026, 0.516], ["Ga", 0.6672, 0.1673, 0.519], ["Ga", 0.8338, 0.5001, 0.5192], ["Ga", 0.0025, 0.8335, 0.5169], ["Ga", 0.9985, 0.3331, 0.5184], ["N", 0.0, 0.5, 0.5047], ["N", 0.1667, 0.8333, 0.5047], ["N", 0.0, 0.0, 0.5047], ["N", 0.1667, 0.3333, 0.5047], ["N", 0.3333, 0.6667, 0.5047], ["N", 0.3333, 0.1667, 0.5047], ["N", 0.5, 0.5, 0.5047], ["N", 0.6667, 0.8333, 0.5047], ["N", 0.5, 0.0, 0.5047], ["N", 0.6667, 0.3333, 0.5047], ["N", 0.8333, 0.6667, 0.5047], ["N", 0.8333, 0.1667, 0.5047], ["Ga", 0.0, 0.5, 0.4649], ["Ga", 0.1667, 0.8333, 0.4649], ["Ga", 0.0, 0.0, 0.4649], ["Ga", 0.1667, 0.3333, 0.4649], ["Ga", 0.3333, 0.6667, 0.4649], ["Ga", 0.3333, 0.1667, 0.4649], ["Ga", 0.5, 0.5, 0.4649], ["Ga", 0.6667, 0.8333, 0.4649], ["Ga", 0.5, 0.0, 0.4649], ["Ga", 0.6667, 0.3333, 0.4649], ["Ga", 0.8333, 0.6667, 0.4649], ["Ga", 0.8333, 0.1667, 0.4649], ["N", 0.1667, 0.6667, 0.4519], ["N", 0.3333, 1.0, 0.4519], ["N", 0.1667, 0.1667, 0.4519], ["N", 0.3333, 0.5, 0.4519], ["N", 0.5, 0.8333, 0.4519], ["N", 0.5, 0.3333, 0.4519], ["N", 0.6667, 0.6667, 0.4519], ["N", 0.8333, 1.0, 0.4519], ["N", 0.6667, 0.1667, 0.4519], ["N", 0.8333, 0.5, 0.4519], ["N", 0.0, 0.8333, 0.4519], ["N", 1.0, 0.3333, 0.4519], ["Ga", 0.1667, 0.6667, 0.4121], ["Ga", 0.3333, 1.0, 0.4121], ["Ga", 0.1667, 0.1667, 0.4121], ["Ga", 0.3333, 0.5, 0.4121], ["Ga", 0.5, 0.8333, 0.4121], ["Ga", 0.5, 0.3333, 0.4121], ["Ga", 0.6667, 0.6667, 0.4121], ["Ga", 0.8333, 1.0, 0.4121], ["Ga", 0.6667, 0.1667, 0.4121], ["Ga", 0.8333, 0.5, 0.4121], ["Ga", 0.0, 0.8333, 0.4121], ["Ga", 1.0, 0.3333, 0.4121], ["N", 0.0, 0.5, 0.3991], ["N", 0.1667, 0.8333, 0.3991], ["N", 0.0, 0.0, 0.3991], ["N", 0.1667, 0.3333, 0.3991], ["N", 0.3333, 0.6667, 0.3991], ["N", 0.3333, 0.1667, 0.3991], ["N", 0.5, 0.5, 0.3991], ["N", 0.6667, 0.8333, 0.3991], ["N", 0.5, 0.0, 0.3991], ["N", 0.6667, 0.3333, 0.3991], ["N", 0.8333, 0.6667, 0.3991], ["N", 0.8333, 0.1667, 0.3991], ["Ga", 0.0, 0.5, 0.3593], ["Ga", 0.1667, 0.8333, 0.3593], ["Ga", 0.0, 0.0, 0.3593], ["Ga", 0.1667, 0.3333, 0.3593], ["Ga", 0.3333, 0.6667, 0.3593], ["Ga", 0.3333, 0.1667, 0.3593], ["Ga", 0.5, 0.5, 0.3593], ["Ga", 0.6667, 0.8333, 0.3593], ["Ga", 0.5, 0.0, 0.3593], ["Ga", 0.6667, 0.3333, 0.3593], ["Ga", 0.8333, 0.6667, 0.3593], ["Ga", 0.8333, 0.1667, 0.3593], ["N", 0.1667, 0.6667, 0.3463], ["N", 0.3333, 1.0, 0.3463], ["N", 0.1667, 0.1667, 0.3463], ["N", 0.3333, 0.5, 0.3463], ["N", 0.5, 0.8333, 0.3463], ["N", 0.5, 0.3333, 0.3463], ["N", 0.6667, 0.6667, 0.3463], ["N", 0.8333, 1.0, 0.3463], ["N", 0.6667, 0.1667, 0.3463], ["N", 0.8333, 0.5, 0.3463], ["N", 0.0, 0.8333, 0.3463], ["N", 1.0, 0.3333, 0.3463], ["H", 0.3333, 1.0, 0.3255], ["H", 0.1667, 0.1667, 0.3255], ["H", 0.3333, 0.5, 0.3255], ["H", 0.5, 0.8333, 0.3255], ["H", 0.6667, 0.6667, 0.3255], ["H", 0.6667, 0.1667, 0.3255], ["H", 0.8333, 0.5, 0.3255], ["H", 0.0, 0.8333, 0.3255], ["H", 1.0, 0.3333, 0.3255], ["Ga", 0.003, 0.5026, 0.9982], ["Ga", 0.1655, 0.8355, 0.0005], ["Ga", 0.0032, 0.0037, 0.0015], ["Ga", 0.1699, 0.3349, 0.0088], ["Ga", 0.3344, 0.6685, 0.9999], ["Ga", 0.3384, 0.1715, 0.0017], ["Ga", 0.503, 0.5029, 0.0005], ["Ga", 0.6643, 0.833, 0.9992], ["Ga", 0.5021, 0.0034, 0.0004], ["Ga", 0.6713, 0.3372, 0.9978], ["Ga", 0.835, 0.6723, 0.9961], ["Ga", 0.8372, 0.1662, 0.0006], ["N", 0.1671, 0.6679, 0.0126], ["N", 0.3348, 0.0018, 0.0133], ["N", 0.1701, 0.1686, 0.0151], ["N", 0.3359, 0.5036, 0.0139], ["N", 0.5, 0.8355, 0.0131], ["N", 0.5071, 0.3378, 0.0131], ["N", 0.6696, 0.6694, 0.0124], ["N", 0.833, 0.9988, 0.0133], ["N", 0.6705, 0.1708, 0.0123], ["N", 0.8361, 0.5038, 0.011], ["N", 0.9994, 0.8347, 0.013], ["N", 0.0022, 0.3361, 0.0134], ["Ga", 0.1665, 0.6667, 0.0524], ["Ga", 0.3335, 0.9995, 0.0529], ["Ga", 0.1669, 0.1647, 0.0546], ["Ga", 0.3362, 0.5029, 0.054], ["Ga", 0.5007, 0.834, 0.0527], ["Ga", 0.502, 0.3343, 0.0527], ["Ga", 0.6686, 0.6679, 0.0521], ["Ga", 0.8326, 0.9991, 0.0528], ["Ga", 0.6667, 0.1677, 0.0524], ["Ga", 0.8333, 0.501, 0.0514], ["Ga", 0.9991, 0.8322, 0.0525], ["Ga", 0.998, 0.334, 0.0537], ["N", 0.0, 0.5, 0.0658], ["N", 0.1667, 0.8333, 0.0658], ["N", 0.0, 0.0, 0.0658], ["N", 0.1667, 0.3333, 0.0658], ["N", 0.3333, 0.6667, 0.0658], ["N", 0.3333, 0.1667, 0.0658], ["N", 0.5, 0.5, 0.0658], ["N", 0.6667, 0.8333, 0.0658], ["N", 0.5, 0.0, 0.0658], ["N", 0.6667, 0.3333, 0.0658], ["N", 0.8333, 0.6667, 0.0658], ["N", 0.8333, 0.1667, 0.0658], ["Ga", 0.0, 0.5, 0.1056], ["Ga", 0.1667, 0.8333, 0.1056], ["Ga", 0.0, 0.0, 0.1056], ["Ga", 0.1667, 0.3333, 0.1056], ["Ga", 0.3333, 0.6667, 0.1056], ["Ga", 0.3333, 0.1667, 0.1056], ["Ga", 0.5, 0.5, 0.1056], ["Ga", 0.6667, 0.8333, 0.1056], ["Ga", 0.5, 0.0, 0.1056], ["Ga", 0.6667, 0.3333, 0.1056], ["Ga", 0.8333, 0.6667, 0.1056], ["Ga", 0.8333, 0.1667, 0.1056], ["N", 0.1667, 0.6667, 0.1186], ["N", 0.3333, 1.0, 0.1186], ["N", 0.1667, 0.1667, 0.1186], ["N", 0.3333, 0.5, 0.1186], ["N", 0.5, 0.8333, 0.1186], ["N", 0.5, 0.3333, 0.1186], ["N", 0.6667, 0.6667, 0.1186], ["N", 0.8333, 1.0, 0.1186], ["N", 0.6667, 0.1667, 0.1186], ["N", 0.8333, 0.5, 0.1186], ["N", 0.0, 0.8333, 0.1186], ["N", 1.0, 0.3333, 0.1186], ["Ga", 0.1667, 0.6667, 0.1584], ["Ga", 0.3333, 1.0, 0.1584], ["Ga", 0.1667, 0.1667, 0.1584], ["Ga", 0.3333, 0.5, 0.1584], ["Ga", 0.5, 0.8333, 0.1584], ["Ga", 0.5, 0.3333, 0.1584], ["Ga", 0.6667, 0.6667, 0.1584], ["Ga", 0.8333, 1.0, 0.1584], ["Ga", 0.6667, 0.1667, 0.1584], ["Ga", 0.8333, 0.5, 0.1584], ["Ga", 0.0, 0.8333, 0.1584], ["Ga", 1.0, 0.3333, 0.1584], ["N", 0.0, 0.5, 0.1715], ["N", 0.1667, 0.8333, 0.1715], ["N", 0.0, 0.0, 0.1715], ["N", 0.1667, 0.3333, 0.1715], ["N", 0.3333, 0.6667, 0.1715], ["N", 0.3333, 0.1667, 0.1715], ["N", 0.5, 0.5, 0.1715], ["N", 0.6667, 0.8333, 0.1715], ["N", 0.5, 0.0, 0.1715], ["N", 0.6667, 0.3333, 0.1715], ["N", 0.8333, 0.6667, 0.1715], ["N", 0.8333, 0.1667, 0.1715], ["Ga", 0.0, 0.5, 0.2113], ["Ga", 0.1667, 0.8333, 0.2113], ["Ga", 0.0, 0.0, 0.2113], ["Ga", 0.1667, 0.3333, 0.2113], ["Ga", 0.3333, 0.6667, 0.2113], ["Ga", 0.3333, 0.1667, 0.2113], ["Ga", 0.5, 0.5, 0.2113], ["Ga", 0.6667, 0.8333, 0.2113], ["Ga", 0.5, 0.0, 0.2113], ["Ga", 0.6667, 0.3333, 0.2113], ["Ga", 0.8333, 0.6667, 0.2113], ["Ga", 0.8333, 0.1667, 0.2113], ["N", 0.1667, 0.6667, 0.2243], ["N", 0.3333, 1.0, 0.2243], ["N", 0.1667, 0.1667, 0.2243], ["N", 0.3333, 0.5, 0.2243], ["N", 0.5, 0.8333, 0.2243], ["N", 0.5, 0.3333, 0.2243], ["N", 0.6667, 0.6667, 0.2243], ["N", 0.8333, 1.0, 0.2243], ["N", 0.6667, 0.1667, 0.2243], ["N", 0.8333, 0.5, 0.2243], ["N", 0.0, 0.8333, 0.2243], ["N", 1.0, 0.3333, 0.2243], ["H", 0.3333, 1.0, 0.245], ["H", 0.1667, 0.1667, 0.245], ["H", 0.3333, 0.5, 0.245], ["H", 0.5, 0.8333, 0.245], ["H", 0.6667, 0.6667, 0.245], ["H", 0.6667, 0.1667, 0.245], ["H", 0.8333, 0.5, 0.245], ["H", 0.0, 0.8333, 0.245], ["H", 1.0, 0.3333, 0.245], ["O", 0.845, 0.054, 0.721], ["O", 0.8047, 0.1065, 0.8577], ["O", 0.8567, 0.4283, 0.8058], ["Y", 0.983, 0.146, 0.7593], ["O", 0.044, 0.9156, 0.7043], ["O", 0.6578, 0.3459, 0.612], ["O", 0.8903, 0.9116, 0.7685], ["O", 0.0274, 0.0351, 0.9647], ["O", 0.646, 0.7736, 0.6708], ["O", 0.6587, 0.3019, 0.7382], ["Y", 0.4109, 0.1151, 0.876], ["Y", 0.8269, 0.4464, 0.646], ["O", 0.1532, 0.3203, 0.6075], ["O", 0.2692, 0.5305, 0.856], ["Y", 0.8443, 0.9099, 0.692], ["Y", 0.6057, 0.9329, 0.8781], ["Ba", 0.7753, 0.9316, 0.8152], ["Ba", 0.0401, 0.4418, 0.7038], ["O", 0.997, 0.4831, 0.6113], ["Y", 0.7035, 0.5079, 0.7181], ["O", 0.8333, 0.8253, 0.594], ["O", 0.8708, 0.6154, 0.8893], ["Ba", 0.0742, 0.3594, 0.8229], ["O", 0.3425, 0.1801, 0.9105], ["Y", 0.9876, 0.237, 0.6386], ["Y", 0.4701, 0.1527, 0.6314], ["O", 0.2367, 0.9572, 0.8543], ["O", 0.7565, 0.734, 0.7238], ["O", 0.5155, 0.8496, 0.8403], ["Y", 0.4938, 0.3471, 0.9388], ["O", 0.3409, 0.6697, 0.9625], ["O", 0.1589, 0.7697, 0.9102], ["Y", 0.6804, 0.8504, 0.7504], ["O", 0.8991, 0.1439, 0.914], ["O", 0.213, 0.2319, 0.7504], ["Y", 0.4508, 0.6866, 0.6955], ["O", 0.421, 0.7746, 0.9067], ["O", 0.6671, 0.328, 0.9585], ["O", 0.5352, 0.7005, 0.7811], ["Y", 0.1809, 0.0239, 0.9398], ["O", 0.3532, 0.4104, 0.8046], ["Ba", 0.7913, 0.3418, 0.8669], ["O", 0.4929, 0.001, 0.6092], ["Y", 0.3398, 0.4806, 0.7608], ["O", 0.3863, 0.038, 0.732], ["Y", 0.9779, 0.8105, 0.7442], ["Y", 0.7114, 0.6722, 0.8797], ["Ba", 0.6398, 0.1189, 0.7045], ["O", 0.1667, 0.8148, 0.6082], ["O", 0.5079, 0.2037, 0.7889], ["Y", 0.9586, 0.6172, 0.9326], ["O", 0.3486, 0.0815, 0.6675], ["O", 0.8541, 0.1691, 0.9635], ["Ba", 0.2091, 0.184, 0.6929], ["O", 0.5404, 0.512, 0.9069], ["O", 0.5055, 0.012, 0.9621], ["Y", 0.9701, 0.0809, 0.8764], ["O", 0.2585, 0.4609, 0.914], ["O", 0.0151, 0.9529, 0.9087], ["O", 0.8905, 0.8635, 0.8574], ["O", 0.9953, 0.4539, 0.9051], ["O", 0.0133, 0.142, 0.8031], ["Y", 0.0519, 0.8301, 0.8769], ["Ba", 0.0212, 0.8676, 0.6386], ["Y", 0.846, 0.9507, 0.9384], ["O", 0.7093, 0.0467, 0.7739], ["Y", 0.2181, 0.6041, 0.8909], ["O", 0.3503, 0.7423, 0.6649], ["O", 0.5121, 0.3097, 0.8568], ["O", 0.5547, 0.5914, 0.8484], ["Y", 0.7354, 0.2529, 0.7753], ["O", 0.4863, 0.5009, 0.9638], ["Ba", 0.2486, 0.8624, 0.6963], ["O", 0.3674, 0.6504, 0.6081], ["Ba", 0.2267, 0.1261, 0.8135], ["O", 0.9654, 0.3417, 0.7593], ["Ba", 0.3915, 0.8853, 0.7719], ["O", 0.5016, 0.4491, 0.7392], ["O", 0.1673, 0.8431, 0.9628], ["Y", 0.6851, 0.1587, 0.9399], ["O", 0.8523, 0.2867, 0.6648], ["Y", 0.191, 0.6586, 0.6316], ["O", 0.1813, 0.3752, 0.6656], ["O", 0.2817, 0.5565, 0.7248], ["Ba", 0.3706, 0.4339, 0.632], ["Ba", 0.6037, 0.4567, 0.81], ["O", 0.8475, 0.6858, 0.9589], ["O", 0.3329, 0.1889, 0.6082], ["Y", 0.0309, 0.5635, 0.7751], ["Y", 0.3696, 0.4069, 0.8732], ["O", 0.9152, 0.5862, 0.7382], ["O", 0.2309, 0.5867, 0.7912], ["O", 0.5247, 0.8574, 0.7227], ["O", 0.0104, 0.4902, 0.9609], ["Y", 0.5, 0.6555, 0.934], ["O", 0.1286, 0.7925, 0.7709], ["O", 0.6931, 0.8261, 0.9044], ["O", 0.8226, 0.1136, 0.6077], ["O", 0.1721, 0.2237, 0.8603], ["Y", 0.0478, 0.3447, 0.9347], ["Y", 0.4304, 0.2272, 0.7503], ["Y", 0.4157, 0.6408, 0.8209], ["O", 0.9759, 0.0547, 0.659], ["O", 0.6554, 0.8316, 0.9618], ["O", 0.0239, 0.6401, 0.6598], ["Y", 0.3367, 0.8329, 0.9416], ["Ba", 0.6114, 0.8719, 0.6284], ["O", 0.5904, 0.1119, 0.8977], ["O", 0.6795, 0.4339, 0.6767], ["O", 0.3358, 0.1878, 0.9652]]}, "structure_after_r2scan": {"lattice_angstrom": [[9.567, 5.524, 0.0], [-9.567, 5.524, 0.0], [0.0, 0.0, 49.177]], "sites_fractional": [["Ga", 0.9979, 0.494, 0.5746], ["Ga", 0.1701, 0.8246, 0.5724], ["Ga", 0.9837, 0.984, 0.5668], ["Ga", 0.1523, 0.3169, 0.5716], ["Ga", 0.3375, 0.6609, 0.5726], ["Ga", 0.3277, 0.1603, 0.5708], ["Ga", 0.4948, 0.4916, 0.5617], ["Ga", 0.6855, 0.8345, 0.568], ["Ga", 0.5013, 0.0051, 0.5734], ["Ga", 0.668, 0.3391, 0.5743], ["Ga", 0.8364, 0.682, 0.5702], ["Ga", 0.8275, 0.1617, 0.5723], ["N", 0.1691, 0.6579, 0.5589], ["N", 0.3324, 0.995, 0.5582], ["N", 0.1584, 0.1546, 0.5574], ["N", 0.3254, 0.4886, 0.5578], ["N", 0.5087, 0.8342, 0.5605], ["N", 0.4984, 0.3266, 0.5572], ["N", 0.6612, 0.6584, 0.5555], ["N", 0.8329, 0.0042, 0.5543], ["N", 0.6658, 0.1722, 0.5589], ["N", 0.8351, 0.5077, 0.5605], ["N", 0.0088, 0.831, 0.5562], ["N", 0.9936, 0.3294, 0.5582], ["Ga", 0.1659, 0.6648, 0.5191], ["Ga", 0.3329, 0.9984, 0.5187], ["Ga", 0.166, 0.1656, 0.5179], ["Ga", 0.3293, 0.4989, 0.5174], ["Ga", 0.5008, 0.8344, 0.5192], ["Ga", 0.5006, 0.3295, 0.5172], ["Ga", 0.6678, 0.6672, 0.5159], ["Ga", 0.8338, 0.0023, 0.516], ["Ga", 0.6667, 0.1674, 0.5192], ["Ga", 0.8342, 0.5006, 0.5195], ["Ga", 0.0025, 0.8331, 0.5171], ["Ga", 0.9983, 0.333, 0.5188], ["N", 0.0, 0.5, 0.5047], ["N", 0.1667, 0.8333, 0.5047], ["N", 0.0, 0.0, 0.5047], ["N", 0.1667, 0.3333, 0.5047], ["N", 0.3333, 0.6667, 0.5047], ["N", 0.3333, 0.1667, 0.5047], ["N", 0.5, 0.5, 0.5047], ["N", 0.6667, 0.8333, 0.5047], ["N", 0.5, 0.0, 0.5047], ["N", 0.6667, 0.3333, 0.5047], ["N", 0.8333, 0.6667, 0.5047], ["N", 0.8333, 0.1667, 0.5047], ["Ga", 0.0, 0.5, 0.4649], ["Ga", 0.1667, 0.8333, 0.4649], ["Ga", 0.0, 0.0, 0.4649], ["Ga", 0.1667, 0.3333, 0.4649], ["Ga", 0.3333, 0.6667, 0.4649], ["Ga", 0.3333, 0.1667, 0.4649], ["Ga", 0.5, 0.5, 0.4649], ["Ga", 0.6667, 0.8333, 0.4649], ["Ga", 0.5, 0.0, 0.4649], ["Ga", 0.6667, 0.3333, 0.4649], ["Ga", 0.8333, 0.6667, 0.4649], ["Ga", 0.8333, 0.1667, 0.4649], ["N", 0.1667, 0.6667, 0.4519], ["N", 0.3333, 1.0, 0.4519], ["N", 0.1667, 0.1667, 0.4519], ["N", 0.3333, 0.5, 0.4519], ["N", 0.5, 0.8333, 0.4519], ["N", 0.5, 0.3333, 0.4519], ["N", 0.6667, 0.6667, 0.4519], ["N", 0.8333, 1.0, 0.4519], ["N", 0.6667, 0.1667, 0.4519], ["N", 0.8333, 0.5, 0.4519], ["N", 0.0, 0.8333, 0.4519], ["N", 1.0, 0.3333, 0.4519], ["Ga", 0.1667, 0.6667, 0.4121], ["Ga", 0.3333, 1.0, 0.4121], ["Ga", 0.1667, 0.1667, 0.4121], ["Ga", 0.3333, 0.5, 0.4121], ["Ga", 0.5, 0.8333, 0.4121], ["Ga", 0.5, 0.3333, 0.4121], ["Ga", 0.6667, 0.6667, 0.4121], ["Ga", 0.8333, 1.0, 0.4121], ["Ga", 0.6667, 0.1667, 0.4121], ["Ga", 0.8333, 0.5, 0.4121], ["Ga", 0.0, 0.8333, 0.4121], ["Ga", 1.0, 0.3333, 0.4121], ["N", 0.0, 0.5, 0.3991], ["N", 0.1667, 0.8333, 0.3991], ["N", 0.0, 0.0, 0.3991], ["N", 0.1667, 0.3333, 0.3991], ["N", 0.3333, 0.6667, 0.3991], ["N", 0.3333, 0.1667, 0.3991], ["N", 0.5, 0.5, 0.3991], ["N", 0.6667, 0.8333, 0.3991], ["N", 0.5, 0.0, 0.3991], ["N", 0.6667, 0.3333, 0.3991], ["N", 0.8333, 0.6667, 0.3991], ["N", 0.8333, 0.1667, 0.3991], ["Ga", 0.0, 0.5, 0.3593], ["Ga", 0.1667, 0.8333, 0.3593], ["Ga", 0.0, 0.0, 0.3593], ["Ga", 0.1667, 0.3333, 0.3593], ["Ga", 0.3333, 0.6667, 0.3593], ["Ga", 0.3333, 0.1667, 0.3593], ["Ga", 0.5, 0.5, 0.3593], ["Ga", 0.6667, 0.8333, 0.3593], ["Ga", 0.5, 0.0, 0.3593], ["Ga", 0.6667, 0.3333, 0.3593], ["Ga", 0.8333, 0.6667, 0.3593], ["Ga", 0.8333, 0.1667, 0.3593], ["N", 0.1667, 0.6667, 0.3463], ["N", 0.3333, 1.0, 0.3463], ["N", 0.1667, 0.1667, 0.3463], ["N", 0.3333, 0.5, 0.3463], ["N", 0.5, 0.8333, 0.3463], ["N", 0.5, 0.3333, 0.3463], ["N", 0.6667, 0.6667, 0.3463], ["N", 0.8333, 1.0, 0.3463], ["N", 0.6667, 0.1667, 0.3463], ["N", 0.8333, 0.5, 0.3463], ["N", 0.0, 0.8333, 0.3463], ["N", 1.0, 0.3333, 0.3463], ["H", 0.3333, 1.0, 0.3255], ["H", 0.1667, 0.1667, 0.3255], ["H", 0.3333, 0.5, 0.3255], ["H", 0.5, 0.8333, 0.3255], ["H", 0.6667, 0.6667, 0.3255], ["H", 0.6667, 0.1667, 0.3255], ["H", 0.8333, 0.5, 0.3255], ["H", 0.0, 0.8333, 0.3255], ["H", 1.0, 0.3333, 0.3255], ["Ga", 0.0019, 0.5034, 0.9978], ["Ga", 0.1649, 0.8371, 0.0003], ["Ga", 0.0011, 0.0041, 0.0009], ["Ga", 0.1693, 0.3352, 0.0082], ["Ga", 0.333, 0.6697, 0.9996], ["Ga", 0.337, 0.1712, 0.0012], ["Ga", 0.5017, 0.5032, 0.0], ["Ga", 0.6627, 0.8324, 0.999], ["Ga", 0.501, 0.0032, 0.9999], ["Ga", 0.6695, 0.3374, 0.9971], ["Ga", 0.8339, 0.672, 0.9962], ["Ga", 0.8349, 0.1666, 0.0002], ["N", 0.1658, 0.6688, 0.0125], ["N", 0.3347, 0.0027, 0.0133], ["N", 0.1689, 0.1686, 0.0148], ["N", 0.3351, 0.5046, 0.0137], ["N", 0.4992, 0.8359, 0.0131], ["N", 0.5057, 0.338, 0.0128], ["N", 0.6683, 0.6691, 0.0124], ["N", 0.8315, 0.9992, 0.0131], ["N", 0.6688, 0.1713, 0.0122], ["N", 0.8347, 0.5033, 0.011], ["N", 0.9985, 0.8358, 0.0129], ["N", 0.0013, 0.3364, 0.0131], ["Ga", 0.1663, 0.6668, 0.0522], ["Ga", 0.3336, 0.9997, 0.0527], ["Ga", 0.1668, 0.1647, 0.0542], ["Ga", 0.3361, 0.5031, 0.0537], ["Ga", 0.5005, 0.8341, 0.0525], ["Ga", 0.502, 0.3344, 0.0524], ["Ga", 0.6684, 0.6677, 0.052], ["Ga", 0.8324, 0.9991, 0.0525], ["Ga", 0.6663, 0.1678, 0.0521], ["Ga", 0.8329, 0.5008, 0.0512], ["Ga", 0.9989, 0.8324, 0.0523], ["Ga", 0.9979, 0.3341, 0.0534], ["N", 0.0, 0.5, 0.0658], ["N", 0.1667, 0.8333, 0.0658], ["N", 0.0, 0.0, 0.0658], ["N", 0.1667, 0.3333, 0.0658], ["N", 0.3333, 0.6667, 0.0658], ["N", 0.3333, 0.1667, 0.0658], ["N", 0.5, 0.5, 0.0658], ["N", 0.6667, 0.8333, 0.0658], ["N", 0.5, 0.0, 0.0658], ["N", 0.6667, 0.3333, 0.0658], ["N", 0.8333, 0.6667, 0.0658], ["N", 0.8333, 0.1667, 0.0658], ["Ga", 0.0, 0.5, 0.1056], ["Ga", 0.1667, 0.8333, 0.1056], ["Ga", 0.0, 0.0, 0.1056], ["Ga", 0.1667, 0.3333, 0.1056], ["Ga", 0.3333, 0.6667, 0.1056], ["Ga", 0.3333, 0.1667, 0.1056], ["Ga", 0.5, 0.5, 0.1056], ["Ga", 0.6667, 0.8333, 0.1056], ["Ga", 0.5, 0.0, 0.1056], ["Ga", 0.6667, 0.3333, 0.1056], ["Ga", 0.8333, 0.6667, 0.1056], ["Ga", 0.8333, 0.1667, 0.1056], ["N", 0.1667, 0.6667, 0.1186], ["N", 0.3333, 1.0, 0.1186], ["N", 0.1667, 0.1667, 0.1186], ["N", 0.3333, 0.5, 0.1186], ["N", 0.5, 0.8333, 0.1186], ["N", 0.5, 0.3333, 0.1186], ["N", 0.6667, 0.6667, 0.1186], ["N", 0.8333, 1.0, 0.1186], ["N", 0.6667, 0.1667, 0.1186], ["N", 0.8333, 0.5, 0.1186], ["N", 0.0, 0.8333, 0.1186], ["N", 1.0, 0.3333, 0.1186], ["Ga", 0.1667, 0.6667, 0.1584], ["Ga", 0.3333, 1.0, 0.1584], ["Ga", 0.1667, 0.1667, 0.1584], ["Ga", 0.3333, 0.5, 0.1584], ["Ga", 0.5, 0.8333, 0.1584], ["Ga", 0.5, 0.3333, 0.1584], ["Ga", 0.6667, 0.6667, 0.1584], ["Ga", 0.8333, 1.0, 0.1584], ["Ga", 0.6667, 0.1667, 0.1584], ["Ga", 0.8333, 0.5, 0.1584], ["Ga", 0.0, 0.8333, 0.1584], ["Ga", 1.0, 0.3333, 0.1584], ["N", 0.0, 0.5, 0.1715], ["N", 0.1667, 0.8333, 0.1715], ["N", 0.0, 0.0, 0.1715], ["N", 0.1667, 0.3333, 0.1715], ["N", 0.3333, 0.6667, 0.1715], ["N", 0.3333, 0.1667, 0.1715], ["N", 0.5, 0.5, 0.1715], ["N", 0.6667, 0.8333, 0.1715], ["N", 0.5, 0.0, 0.1715], ["N", 0.6667, 0.3333, 0.1715], ["N", 0.8333, 0.6667, 0.1715], ["N", 0.8333, 0.1667, 0.1715], ["Ga", 0.0, 0.5, 0.2113], ["Ga", 0.1667, 0.8333, 0.2113], ["Ga", 0.0, 0.0, 0.2113], ["Ga", 0.1667, 0.3333, 0.2113], ["Ga", 0.3333, 0.6667, 0.2113], ["Ga", 0.3333, 0.1667, 0.2113], ["Ga", 0.5, 0.5, 0.2113], ["Ga", 0.6667, 0.8333, 0.2113], ["Ga", 0.5, 0.0, 0.2113], ["Ga", 0.6667, 0.3333, 0.2113], ["Ga", 0.8333, 0.6667, 0.2113], ["Ga", 0.8333, 0.1667, 0.2113], ["N", 0.1667, 0.6667, 0.2243], ["N", 0.3333, 1.0, 0.2243], ["N", 0.1667, 0.1667, 0.2243], ["N", 0.3333, 0.5, 0.2243], ["N", 0.5, 0.8333, 0.2243], ["N", 0.5, 0.3333, 0.2243], ["N", 0.6667, 0.6667, 0.2243], ["N", 0.8333, 1.0, 0.2243], ["N", 0.6667, 0.1667, 0.2243], ["N", 0.8333, 0.5, 0.2243], ["N", 0.0, 0.8333, 0.2243], ["N", 1.0, 0.3333, 0.2243], ["H", 0.3333, 1.0, 0.245], ["H", 0.1667, 0.1667, 0.245], ["H", 0.3333, 0.5, 0.245], ["H", 0.5, 0.8333, 0.245], ["H", 0.6667, 0.6667, 0.245], ["H", 0.6667, 0.1667, 0.245], ["H", 0.8333, 0.5, 0.245], ["H", 0.0, 0.8333, 0.245], ["H", 1.0, 0.3333, 0.245], ["O", 0.8319, 0.0421, 0.7204], ["O", 0.7883, 0.1016, 0.8571], ["O", 0.8408, 0.4233, 0.8066], ["Y", 0.9619, 0.1369, 0.7597], ["O", 0.0376, 0.9278, 0.7057], ["O", 0.655, 0.3625, 0.6112], ["O", 0.8751, 0.9033, 0.7685], ["O", 0.0201, 0.0374, 0.9643], ["O", 0.6263, 0.773, 0.6721], ["O", 0.6464, 0.2954, 0.7382], ["Y", 0.3962, 0.112, 0.8756], ["Y", 0.8164, 0.4586, 0.647], ["O", 0.1339, 0.2804, 0.6076], ["O", 0.2543, 0.5275, 0.8559], ["Y", 0.8358, 0.9029, 0.6906], ["Y", 0.5914, 0.9289, 0.8778], ["Ba", 0.7566, 0.9216, 0.8149], ["Ba", 0.0154, 0.4458, 0.7045], ["O", 0.986, 0.4677, 0.6119], ["Y", 0.6881, 0.5008, 0.7183], ["O", 0.8309, 0.8295, 0.5937], ["O", 0.857, 0.6129, 0.8892], ["Ba", 0.0607, 0.3539, 0.8228], ["O", 0.3312, 0.1799, 0.9101], ["Y", 0.9656, 0.2464, 0.6377], ["Y", 0.4828, 0.1764, 0.6335], ["O", 0.2199, 0.9571, 0.8543], ["O", 0.7492, 0.7281, 0.723], ["O", 0.5008, 0.845, 0.8402], ["Y", 0.486, 0.3453, 0.9381], ["O", 0.3366, 0.6733, 0.9624], ["O", 0.1466, 0.7674, 0.91], ["Y", 0.6665, 0.8367, 0.7498], ["O", 0.8808, 0.1396, 0.9135], ["O", 0.1973, 0.2252, 0.7513], ["Y", 0.428, 0.6813, 0.6947], ["O", 0.4095, 0.7708, 0.9064], ["O", 0.6613, 0.3271, 0.958], ["O", 0.5234, 0.6927, 0.7815], ["Y", 0.1716, 0.0238, 0.9392], ["O", 0.3329, 0.4033, 0.8052], ["Ba", 0.7766, 0.3375, 0.8655], ["O", 0.4908, 0.0187, 0.6103], ["Y", 0.3236, 0.4713, 0.7609], ["O", 0.3779, 0.033, 0.7301], ["Y", 0.9659, 0.8072, 0.744], ["Y", 0.696, 0.6672, 0.8791], ["Ba", 0.6328, 0.1038, 0.7071], ["O", 0.1476, 0.7965, 0.609], ["O", 0.492, 0.1923, 0.7882], ["Y", 0.9469, 0.6112, 0.9316], ["O", 0.3171, 0.1073, 0.6639], ["O", 0.8465, 0.1695, 0.9632], ["Ba", 0.1839, 0.2054, 0.6962], ["O", 0.5268, 0.5089, 0.9065], ["O", 0.5037, 0.0094, 0.9619], ["Y", 0.9541, 0.0767, 0.8757], ["O", 0.2446, 0.4574, 0.9141], ["O", 0.0043, 0.9534, 0.9084], ["O", 0.8754, 0.8599, 0.8574], ["O", 0.9808, 0.4491, 0.9048], ["O", 0.9931, 0.1334, 0.8033], ["Y", 0.037, 0.8274, 0.8767], ["Ba", 0.0963, 0.9789, 0.6322], ["Y", 0.8372, 0.9499, 0.9376], ["O", 0.6975, 0.0411, 0.7718], ["Y", 0.2061, 0.6012, 0.8909], ["O", 0.3488, 0.7637, 0.6646], ["O", 0.4965, 0.3062, 0.8565], ["O", 0.5399, 0.5882, 0.8479], ["Y", 0.72, 0.246, 0.7759], ["O", 0.4813, 0.4993, 0.9634], ["Ba", 0.2319, 0.878, 0.6932], ["O", 0.3546, 0.6427, 0.6091], ["Ba", 0.2083, 0.1188, 0.813], ["O", 0.9469, 0.3345, 0.7601], ["Ba", 0.3775, 0.8767, 0.7711], ["O", 0.4912, 0.4422, 0.7409], ["O", 0.1674, 0.8498, 0.963], ["Y", 0.6786, 0.1576, 0.9387], ["O", 0.8214, 0.2833, 0.6639], ["Y", 0.1753, 0.6424, 0.635], ["O", 0.1646, 0.412, 0.6609], ["O", 0.2633, 0.522, 0.7218], ["Ba", 0.3541, 0.4273, 0.6323], ["Ba", 0.5835, 0.4497, 0.8095], ["O", 0.845, 0.6837, 0.9592], ["O", 0.3321, 0.1807, 0.6075], ["Y", 0.0138, 0.5582, 0.7754], ["Y", 0.3548, 0.4026, 0.8727], ["O", 0.9027, 0.5808, 0.7377], ["O", 0.2171, 0.5819, 0.7896], ["O", 0.5008, 0.8386, 0.7245], ["O", 0.0071, 0.4911, 0.9606], ["Y", 0.4919, 0.6547, 0.9337], ["O", 0.1122, 0.7864, 0.7714], ["O", 0.6808, 0.8226, 0.9042], ["O", 0.8081, 0.1081, 0.6073], ["O", 0.1563, 0.2203, 0.8602], ["Y", 0.0352, 0.3412, 0.9339], ["Y", 0.4173, 0.2178, 0.7498], ["Y", 0.3998, 0.6361, 0.8206], ["O", 0.9628, 0.0712, 0.6604], ["O", 0.6512, 0.8275, 0.9618], ["O", 0.0168, 0.6187, 0.6647], ["Y", 0.3304, 0.8345, 0.9408], ["Ba", 0.5917, 0.8721, 0.6301], ["O", 0.5736, 0.1069, 0.8976], ["O", 0.6576, 0.4321, 0.6758], ["O", 0.3309, 0.1852, 0.9648]]}, "definitions": "The barrier for holes is the channel's valence edge less the insulator's, and that for electrons is the insulator's conduction edge less the channel's. By our own rule, the glass's valence edge passes over one filled level for every 20 anions, which in oxides usually puts it 0.2 to 0.7 eV under the highest, and with nitrogen can put it further. Its conduction edge passes over up to as many empty levels that are spread over fewer than ten atoms.", "run_times": ["r²SCAN and HSE06 on the channel's crystal (4 atoms): 11 s on 16 vCPUs (Intel Xeon).", "melt, quench and vibrations of the glass with PET-MAD, 6 runs (94 atoms): 1,695 to 3,672 s each on 4 vCPUs (AMD EPYC).", "r²SCAN relaxation of the glass in the DFT code, 6 runs (94 atoms): 184 to 677 s each on 16 vCPUs (Intel Xeon).", "levels of the glass in the DFT code, once with HSE06 and twice with dielectric-dependent PBE0, 6 runs (94 atoms): 364 to 770 s each on 16 vCPUs (Intel Xeon).", "melt and quench of the insulator on the channel with PET-MAD, 10 runs (278 atoms): 1,029 to 1,804 s each on 16 vCPUs (AMD EPYC).", "r²SCAN relaxation of the stack in the DFT code, 10 runs (368 atoms): 343 to 2,339 s each on 16 vCPUs (Intel Xeon)."]}